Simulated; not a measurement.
{"formula": "NaLiRuF6", "space_group": "C2/c", "property": "band gap", "method": {"name": "HSE06, without phonons or spin–orbit coupling", "program": "dft", "known_error": "In our one test on a magnet of a 4d or 5d metal HSE06's gap was about 2 eV wider than the measured one, and in 44 magnetic insulators of 3d metals it missed by 0.7 eV on average."}, "notes": ["The least direct gap is taken within one spin.", "Excitations within a partly filled d shell can absorb light far below this gap.", "Coordinates of k are in the reciprocal axes of the conventional cell.", "The remaining notes are on the crystal's structure and ground state.", "r²SCAN can choose the wrong magnetic order, or give one to a crystal that really has none."], "caution": "The crystal's structure or ground state is in some doubt; see the notes after the results.", "values": {"band_gap_eV": 2.54, "gap_type": "indirect, but nearly direct", "valence_top_at": "zone-boundary point k = (0, 1, 0)", "conduction_bottom_at": "zone-boundary point k = (0.5, 0.5, −0.5)", "least_direct_gap_eV": 2.55, "least_direct_gap_at": "zone-boundary point k = (0.5, 0.5, −0.5)"}, "structure": {"cell": {"a": 5.125, "b": 9.053, "c": 9.724, "beta": 90.29}, "sites": [["Na", "4a", 0, 0, 0], ["Li", "4e", 0, 0.3446, 0.25], ["Ru", "4e", 0, 0.6703, 0.25], ["F", "8f", 0.1456, 0.4892, 0.641], ["F", "8f", 0.172, 0.1771, 0.6425], ["F", "8f", 0.192, 0.1775, 0.1415]], "relaxed_in": "r²SCAN", "starting_structure": "a calculated one from the Alexandria database"}, "ground_state": {"method": "r²SCAN", "program": "dft", "energy_above_hull_meV_per_atom": 10, "band_gap_eV": 0.68, "magnetic_order": "ferromagnetic", "kind_of_order_is_decided_in_this_method": false}, "notes_on_the_results": {"notes": ["Both edges belong to the minority spin.", "The remaining notes are on the crystal's structure and ground state.", "The crystal's relaxation began in space group P-31c with 18 atoms in the primitive cell, and didn't keep that symmetry.", "The magnetic order is undecided, since the lowest states are too close to rank with confidence.", "The ground state leaves out spin–orbit coupling, which is strong on Ru, and can change or remove the moments, and with them the order and any gap."]}, "run_times": {"this_property": ["HSE06 single point with band energies (18 atoms, 32 k-points, bands at 5 k-points, spin-polarised): 40 s on 16 vCPUs (AMD EPYC)."]}}